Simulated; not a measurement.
{"formula": "BiAlTeCl4", "space_group": "I-4", "property": "electric field gradients and quadrupole couplings", "method": {"name": "r²SCAN+rVV10", "program": "dft", "known_error": "In our tests on 74 crystals, 83 quadrupole couplings of various elements lay typically 10% from the measured ones, and within 25% four times in five, though small ones can be far off."}, "notes": ["The gradients are for atoms at rest. Vzz is the tensor's principal value of largest size. A coupling is the size of eQVzz/h, for the isotope's tabulated quadrupole moment Q (Stone, IAEA, INDC(NDS)-0833, 2021, and for Bi arXiv:2503.19488). A site's number counts its element's sites in the structure's order. The gradients are calculated with harder PAW data than usual, which can change the gradients at elements other than Bi by about a tenth.", "Spin–orbit coupling is left out, which can move the gradients at and beside Bi and Te. In our tests it moved some heavy elements' by next to nothing, and Bi's in Bi₂Se₃ by over half.", "The remaining notes are on the crystal's structure and ground state.", "Without spin–orbit coupling, the gap in r²SCAN+rVV10 of a compound of Pb, Bi or Po can be far wider than the real one, as it is in PbTe and Bi₂Te₃.", "With spin–orbit coupling a gap in r²SCAN+rVV10 is usually too narrow, so it needn't be nearer the real one than the gap without."], "structure": {"cell": {"a": 12.208, "c": 11.465}, "sites": [["Bi", "8g", 0.0581, 0.1652, 0.1242], ["Al", "8g", 0.0728, 0.2997, 0.4576], ["Te", "8g", 0.0556, 0.1585, 0.8612], ["Cl", "8g", 0.0487, 0.1366, 0.3877], ["Cl", "8g", 0.0781, 0.6326, 0.5142], ["Cl", "8g", 0.112, 0.6477, 0.1848], ["Cl", "8g", 0.1845, 0.2947, 0.6028]], "relaxed_in": "r²SCAN+rVV10", "starting_structure": "a measured one from the Crystallography Open Database"}, "values": {"sites": {"Bi": {"Vzz_1e21_V_per_m2": -20.6, "asymmetry": 0.55, "Vzz_axis": "at 45° to its shortest bond (to Te)", "isotope": "209Bi", "quadrupole_coupling_size_MHz": 211, "highest_NQR_line_MHz": 34.2}, "Al": {"Vzz_1e21_V_per_m2": -1.03, "asymmetry": 0.71, "isotope": "27Al", "quadrupole_coupling_size_MHz": 3.66, "highest_NQR_line_MHz": 1.02}, "Te": {"Vzz_1e21_V_per_m2": 9.22, "asymmetry": 0.25}, "Cl1": {"Vzz_1e21_V_per_m2": 10.5, "asymmetry": 0.64, "isotope": "35Cl", "quadrupole_coupling_size_MHz": 20.8, "highest_NQR_line_MHz": 11.1}, "Cl2": {"Vzz_1e21_V_per_m2": 12.9, "asymmetry": 0.13, "isotope": "35Cl", "quadrupole_coupling_size_MHz": 25.4, "highest_NQR_line_MHz": 12.7}, "Cl3": {"Vzz_1e21_V_per_m2": 10.6, "asymmetry": 0.59, "isotope": "35Cl", "quadrupole_coupling_size_MHz": 21.0, "highest_NQR_line_MHz": 11.1}, "Cl4": {"Vzz_1e21_V_per_m2": 12.1, "asymmetry": 0.35, "isotope": "35Cl", "quadrupole_coupling_size_MHz": 23.8, "highest_NQR_line_MHz": 12.2}}}, "ground_state": {"method": "r²SCAN+rVV10", "program": "dft", "energy_above_hull_meV_per_atom": 10, "magnetic_order": "none"}, "notes_on_the_results": {"notes": ["By Löwdin's projections, Bi's p orbital along the axis of Vzz holds 0.84 electrons, and the two across it 0.75 each on average. These counts move charge from anions to cations, so they compare only between sites with like neighbours, and to about 0.03 electron. In our tests an imbalance of under 0.2 electron followed the gradient poorly."]}, "run_times": {"this_property": ["r²SCAN+rVV10 single point with electric field gradients (28 atoms, 45 k-points, 800 eV cutoff): 59 s on 16 vCPUs (AMD EPYC).", "r²SCAN+rVV10 single point (28 atoms, 45 k-points): 35 s on 16 vCPUs (AMD EPYC).", "Together these used 25 vCPU-minutes."]}}